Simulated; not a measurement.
{"formula": "SnTe", "space_group": "Fm-3m", "property": "relaxed structure and ground state", "method": {"name": "OFR2", "program": "VASP 6.6.1", "in_general": "The crystal is relaxed with density functional theory in VASP, a plane-wave PAW code, using OFR2, a meta-GGA functional that takes the density's Laplacian in place of the orbitals' kinetic energy, with spin. DFT starts from a learned potential's guess (PET-MAD or PET-OMat) where that lies near the starting structure, and from the starting structure too where the guess goes far. A few collinear magnetic orders are tried wherever a moment survives, and the relaxation keeps the starting symmetry unless such an order lowers it. All this is at 0 K, for perfectly ordered crystals, without zero-point energy, spin–orbit coupling, a Hubbard U or long-range dispersion forces. VASP gives the energies, forces and stresses, and our own optimiser moves the atoms and the cell, with the stress corrected for the finite cutoff. In our tests 14 of 17 magnets with up to four atoms gave a result, for 4 to 38 core-hours each, and most larger ones hadn't after three hours on 16 CPUs. Its stress missed its energy's slope by enough to move the volumes of elemental H, Mn and Fe by 4 to 5%, and its forces on Zr were noisy by up to 0.08 eV/Å. Two elements that it doesn't take here converged in it to energies that seem too low by over 0.1 eV per atom, and a compound could do the same.", "caveats": ["In our tests this functional took one or more elements, which it isn't run on, to energies that seem too low by over 0.1 eV per atom. A compound could do the same."]}, "values": {"volume_Å3_per_atom": 31.14, "density_g_per_cm3": 6.57, "formation_energy_eV_per_atom": -0.279, "band_gap_eV": 0.0, "magnetic_order": "none"}, "structure": {"cell": {"a": 6.292}, "sites": [["Sn", "4a", 0, 0, 0], ["Te", "4b", 0.5, 0.5, 0.5]], "relaxed_in": "OFR2", "starting_structure": "a measured one from the Crystallography Open Database", "before_relaxation": {"space_group": "Fm-3m", "cell": {"a": 6.32}, "sites": [["Sn", "4a", 0, 0, 0], ["Te", "4b", 0.5, 0.5, 0.5]]}}, "measured": ["Measured at an unlisted temperature: a = 6.320 Å (Russian Journal of Inorganic Chemistry 31, 729, 1986; COD 4031692). The relaxed volume is 1.3% smaller."], "notes_on_the_results": {"notes": ["Relaxed SnTe: space group Fm-3m, 2 atoms in the primitive cell, 31.14 Å³ per atom, 6.57 g/cm³", "Neighbours: Sn has 6 Te at 3.15 Å [SnTe₆ octahedron]. Te has 6 Sn at 3.15 Å.", "Formation energy: −0.279 eV per atom, from grey Sn (space group Fd-3m) and trigonal Te (space group P3_121).", "Magnetism: no moments survive from a start with parallel spins.", "Band gap (OFR2): none, or under 0.05 eV, as the valence and conduction bands touch or nearly do. They are at most 0.01 eV apart, and the search goes no further. The density of states at the Fermi level, averaged over about 0.1 eV, is under 0.02 per eV per atom."]}, "run_times": {"this_calculation": ["VASP, OFR2 single point, 2 runs (2 atoms): 32 s (4×4×4 k-mesh, spin-polarised, light settings) and 37 s (7×7×7 k-mesh) on 4 vCPUs (AMD EPYC).", "The learned potential PET-OMat, finite-difference Hessian to precondition DFT's relaxation (2 atoms): 11 s on 4 vCPUs (AMD EPYC).", "VASP, OFR2 relaxation (2 atoms, 5×5×5 k-mesh, 3 steps): 71 s on 4 vCPUs (AMD EPYC).", "VASP, OFR2 single point with band energies (2 atoms, 7×7×7 k-mesh, bands at 270 k-points): 2.1 min on 4 vCPUs (AMD EPYC).", "Together these used 18 vCPU-minutes."]}}